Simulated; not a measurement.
{"material": "amorphous SiO₂/largely crystalline HfO₂ with an oxide layer of 75% La and 25% Hg", "family": "dipole layers between amorphous silica and largely crystalline hafnia", "design": {"dopant": "La", "codopant": "Hg", "share": 25}, "added_cations_1e14_per_cm2": {"Hg": 1.81, "La": 5.44}, "method": "Learned potentials made this structure. NEP89 quenched the two films, and PET-MAD relaxed them, and then, with every mass set to 25 u, melted the middle of the stack at 5000 K, held it at 3200 K for 4.5 ps, cooled it to 1400 K in 9 ps and then to 100 K, and relaxed it. r²SCAN at 500 eV (PAW, Γ point, dipole correction) then relaxed it for up to 12 steps, towards 0.12 eV/Å. Atoms tagged 0 stayed where the potentials put them, and those tagged 2 moved as one body. The undoped stacks' and crystalline oxides' values were calculated beforehand in the DFT code, with the same PAW files. A threshold shift is the vacuum step of a blank, which is the same stack with a layer of HfO₂, less this stack's.", "check_against_measurements": "This method missed its check: for six elements, differences between mean shifts were 0.32 V off, where 0.25 was allowed and predicting no change gives 0.44. That supports a large change's direction, and not its size. The other quantities are unchecked. No measured shift was compared for Hg.", "limits": "There is no silicon channel, gate metal or fixed charge, and the layer was put at the interface by hand. The potentials have no explicit long-range electrostatics. PET-MAD's energies favour large dipoles more than r²SCAN's do, so it probably exaggerates differences between layers. The slab's free faces can set its gap. The melt's height is fixed by an assumed volume for each oxide, which the added thickness mostly repeats.", "note": "This is one small glass. Its step scatters from glass to glass by 0.6 to 1.2 V, depending on the layer, so only the mean of many is a prediction. A state's shares are as the DFT code divides it among the atoms, and another division would give other shares.", "zero_of_the_shifts": "The blank only adds HfO₂ to HfO₂, which should shift nothing, yet its vacuum step lies 0.26 ± 0.05 V from that of the stack with no layer, for an unknown cause. So the zero of these shifts is unsure by about that much, and those from the blank were mostly more negative than the measured ones.", "threshold_shift_of_all_cells_V": {"mean": -0.756, "standard_error": 0.068, "cells": 102, "mean_from_the_stack_with_no_layer": -0.483}, "r2SCAN": {"vacuum_step_hafnia_less_silica_eV": -0.995, "slab_gap_eV": 3.073, "highest_filled_state_shares": {"O": 0.84, "Si": 0.0, "Hf": 0.01, "Hg": 0.01, "La": 0.14}, "lowest_empty_state_shares": {"O": 0.51, "Si": 0.04, "Hf": 0.02, "Hg": 0.39, "La": 0.05}, "threshold_shift_V": -0.65, "largest_force_left_eV_per_angstrom": 0.089, "dopants": {"Hg": {"effective_coordination_number": 2.86, "oxygen_bond_angstrom": 2.137, "share_of_its_oxygens_on_Si": 0.67, "share_of_its_oxygens_on_Hf": 0.33}, "La": {"effective_coordination_number": 4.86, "oxygen_bond_angstrom": 2.386, "share_of_its_oxygens_on_Si": 0.38, "share_of_its_oxygens_on_Hf": 0.58}}, "Si_O_Si_bridges": 42, "oxygens_on_one_Si": 12, "O_O_bonds": 0}, "structure_from_the_learned_potentials": {"cell_angstrom": [10.5, 10.5, 29.0], "elements": "O O O O O O Si Si Si O O O Si O Si Si Si Si O O O O O Si O O O Si O O Si O O O Si O O O Si O O Si O O O O O Si Si O Si O O O O O Si O O Si O Si O Si Si Si O O Si O O O O Hf Hf O Hf Hf O O Hf O O O Hf O O O O O O O Hf O Hf O O O O O Hf Hf O O O Hf Hf Hf O Hf O Hf O O O Hf O Hf O O O O O Hf O O O O O Hf O O Hf O Hf O O O Hf O O Hf Hf O Hg La O O La La O La O La O O La O O Hg O O O", "tags": "1100110000001101000110000111010110110110110000010000101110000101010101111222211212222121212221212122212221121111211212122121111222121111111122121111111111111111111", "positions_angstrom": [[9.746, 6.251, 12.447], [3.183, 5.444, 10.37], [2.245, 6.961, 5.854], [9.739, 0.756, 5.067], [9.252, 9.044, 14.222], [5.731, 10.012, 10.511], [4.377, 3.445, 6.635], [8.325, 4.834, 6.415], [2.793, 5.748, 6.782], [3.972, 4.904, 6.003], [1.731, 2.239, 8.705], [9.006, 8.667, 5.395], [4.918, 8.923, 11.444], [1.548, 0.823, 11.063], [6.05, 4.673, 8.643], [6.593, 1.866, 13.768], [5.438, 9.182, 6.471], [8.047, 7.608, 6.192], [8.058, 1.578, 6.838], [2.869, 2.941, 11.016], [1.218, 9.063, 12.391], [2.16, 9.079, 7.604], [0.265, 2.458, 6.644], [9.608, 6.411, 8.426], [4.755, 3.789, 8.195], [6.778, 3.818, 9.826], [3.963, 9.679, 12.509], [9.164, 0.005, 13.5], [3.973, 8.956, 5.796], [8.637, 4.066, 11.587], [6.451, 1.424, 6.715], [6.654, 2.483, 12.249], [0.697, 4.505, 10.903], [10.213, 9.863, 7.274], [9.764, 5.175, 11.235], [9.292, 6.042, 9.944], [1.187, 9.284, 5.197], [5.578, 6.075, 9.284], [0.021, 1.924, 15.54], [9.506, 5.06, 7.528], [7.449, 6.652, 18.232], [2.289, 4.49, 11.312], [5.422, 9.258, 8.114], [1.712, 4.614, 7.254], [3.032, 2.526, 6.521], [6.487, 8.022, 6.065], [5.645, 2.652, 6.003], [4.037, 6.54, 9.557], [9.346, 2.083, 5.978], [3.34, 6.514, 8.094], [2.411, 8.58, 6.068], [6.914, 4.845, 7.262], [1.646, 1.957, 15.623], [8.411, 7.38, 7.801], [0.449, 9.414, 9.756], [5.041, 1.633, 14.233], [2.498, 1.683, 10.013], [0.404, 7.352, 8.197], [8.251, 6.157, 5.478], [1.647, 2.975, 7.276], [6.047, 0.08, 5.912], [0.556, 9.995, 11.265], [5.942, 1.275, 8.248], [7.028, 3.84, 11.434], [10.173, 9.781, 5.653], [5.189, 0.085, 9.086], [8.738, 3.546, 5.494], [3.724, 0.741, 9.494], [0.667, 8.96, 8.218], [6.144, 5.036, 12.106], [9.594, 10.437, 11.9], [2.766, 9.888, 15.16], [2.234, 6.902, 15.36], [2.276, 4.453, 22.401], [9.274, 4.446, 22.407], [0.525, 0.311, 22.109], [0.53, 7.036, 23.502], [7.495, 8.047, 19.806], [4.186, 3.929, 18.037], [7.528, 5.562, 22.122], [5.8, 0.25, 18.49], [7.528, 0.313, 22.116], [5.779, 5.892, 23.933], [0.509, 3.033, 21.918], [4.026, 1.783, 23.502], [9.24, 7.013, 20.033], [2.275, 0.643, 23.919], [7.539, 9.407, 18.177], [5.773, 3.081, 23.886], [2.293, 9.005, 20.232], [2.285, 8.336, 23.865], [4.044, 8.285, 21.914], [0.521, 1.784, 23.501], [7.774, 5.997, 14.705], [4.035, 7.038, 23.501], [7.477, 1.445, 18.215], [9.28, 8.333, 23.879], [5.83, 8.039, 12.47], [2.28, 5.896, 23.925], [2.268, 3.083, 23.868], [5.78, 9.698, 22.397], [0.435, 8.248, 19.771], [9.276, 0.638, 23.927], [4.029, 0.313, 22.107], [5.784, 8.334, 23.877], [7.641, 2.889, 19.686], [5.678, 5.545, 18.529], [5.779, 4.447, 22.41], [9.505, 1.734, 19.748], [3.929, 2.896, 19.752], [2.341, 4.155, 20.33], [9.517, 5.551, 18.629], [5.771, 0.638, 23.925], [5.577, 1.692, 19.866], [0.869, 6.658, 18.676], [7.524, 1.784, 23.509], [5.897, 4.223, 20.1], [9.275, 9.697, 22.4], [5.81, 9.487, 20.222], [9.283, 5.891, 23.931], [4.034, 3.034, 21.92], [0.473, 4.072, 18.209], [4.032, 5.56, 22.117], [9.172, 0.232, 18.47], [2.279, 1.78, 19.266], [4.169, 9.5, 18.221], [3.952, 6.625, 18.378], [9.267, 3.081, 23.885], [7.522, 3.031, 21.924], [2.278, 9.702, 22.394], [9.198, 9.528, 20.246], [0.526, 5.559, 22.116], [4.13, 8.19, 19.725], [5.782, 6.964, 20.084], [0.676, 2.981, 19.807], [9.295, 4.214, 20.307], [7.656, 0.62, 13.751], [9.728, 3.314, 15.412], [8.176, 4.499, 15.927], [6.951, 2.94, 14.979], [0.524, 8.284, 21.916], [7.532, 7.038, 23.508], [5.1, 3.072, 16.154], [7.534, 8.282, 21.919], [7.61, 6.946, 12.612], [4.189, 8.161, 14.571], [6.147, 4.763, 16.633], [10.283, 1.015, 14.153], [2.226, 5.39, 17.116], [0.639, 7.43, 13.907], [8.073, 4.058, 18.098], [7.924, 7.92, 16.084], [4.673, 1.394, 17.204], [2.745, 0.918, 13.588], [0.308, 9.488, 18.192], [5.859, 8.361, 15.841], [2.282, 0.214, 17.291], [4.09, 7.929, 10.398], [10.04, 1.041, 16.826], [4.609, 4.671, 13.471], [9.508, 5.938, 16.641], [3.684, 4.076, 15.27], [2.413, 4.982, 12.821]]}, "structure_after_r2SCAN": {"cell_angstrom": [10.5, 10.5, 29.0], "elements": "O O O O O O Si Si Si O O O Si O Si Si Si Si O O O O O Si O O O Si O O Si O O O Si O O O Si O O Si O O O O O Si Si O Si O O O O O Si O O Si O Si O Si Si Si O O Si O O O O Hf Hf O Hf Hf O O Hf O O O Hf O O O O O O O Hf O Hf O O O O O Hf Hf O O O Hf Hf Hf O Hf O Hf O O O Hf O Hf O O O O O Hf O O O O O Hf O O Hf O Hf O O O Hf O O Hf Hf O Hg La O O La La O La O La O O La O O Hg O O O", "tags": "1100110000001101000110000111010110110110110000010000101110000101010101111222211212222121212221212122212221121111211212122121111222121111111122121111111111111111111", "positions_angstrom": [[9.962, 6.219, 12.396], [3.311, 5.474, 10.394], [2.245, 6.961, 5.854], [9.739, 0.756, 5.067], [9.717, 9.059, 14.162], [5.866, 10.028, 10.457], [4.377, 3.445, 6.635], [8.325, 4.834, 6.415], [2.793, 5.748, 6.782], [3.972, 4.904, 6.003], [1.731, 2.239, 8.705], [9.006, 8.667, 5.395], [5.108, 8.895, 11.369], [1.694, 0.818, 11.056], [6.05, 4.673, 8.643], [6.967, 1.853, 13.664], [5.438, 9.182, 6.471], [8.047, 7.608, 6.192], [8.058, 1.578, 6.838], [2.974, 2.96, 10.978], [1.473, 8.966, 12.242], [2.16, 9.079, 7.604], [0.265, 2.458, 6.644], [9.608, 6.411, 8.426], [4.755, 3.789, 8.195], [6.855, 3.804, 9.757], [4.229, 9.649, 12.481], [9.541, 0.004, 13.452], [3.973, 8.956, 5.796], [8.809, 4.024, 11.488], [6.451, 1.424, 6.715], [6.893, 2.421, 12.129], [0.834, 4.526, 10.776], [10.213, 9.863, 7.274], [9.906, 5.163, 11.177], [9.331, 6.06, 9.947], [1.187, 9.284, 5.197], [5.624, 6.096, 9.244], [0.503, 1.977, 15.34], [9.506, 5.06, 7.528], [8.043, 6.638, 18.019], [2.39, 4.502, 11.284], [5.422, 9.258, 8.114], [1.712, 4.614, 7.254], [3.032, 2.526, 6.521], [6.487, 8.022, 6.065], [5.645, 2.652, 6.003], [4.096, 6.572, 9.528], [9.346, 2.083, 5.978], [3.34, 6.514, 8.094], [2.411, 8.58, 6.068], [6.914, 4.845, 7.262], [2.127, 2.034, 15.379], [8.411, 7.38, 7.801], [0.521, 9.44, 9.725], [5.437, 1.631, 14.188], [2.564, 1.705, 9.986], [0.404, 7.352, 8.197], [8.251, 6.157, 5.478], [1.647, 2.975, 7.276], [6.047, 0.08, 5.912], [0.752, 9.96, 11.228], [5.942, 1.275, 8.248], [7.2, 3.808, 11.345], [10.173, 9.781, 5.653], [5.228, 0.084, 9.079], [8.738, 3.546, 5.494], [3.778, 0.749, 9.487], [0.667, 8.96, 8.218], [6.35, 5.026, 12.007], [9.808, 10.404, 11.842], [3.2, 9.955, 15.053], [2.888, 6.905, 15.126], [2.909, 4.472, 22.146], [9.906, 4.466, 22.152], [1.158, 0.33, 21.854], [1.163, 7.055, 23.247], [8.104, 8.049, 19.574], [4.736, 3.99, 17.857], [8.161, 5.581, 21.867], [6.397, 0.259, 18.241], [8.161, 0.332, 21.861], [6.412, 5.912, 23.678], [1.142, 3.052, 21.663], [4.659, 1.802, 23.247], [9.851, 7.028, 19.774], [2.908, 0.662, 23.664], [8.166, 9.416, 17.974], [6.406, 3.1, 23.631], [2.9, 9.034, 19.97], [2.918, 8.355, 23.61], [4.677, 8.304, 21.658], [1.154, 1.804, 23.246], [8.099, 6.058, 14.569], [4.668, 7.058, 23.246], [8.074, 1.456, 17.981], [9.913, 8.353, 23.624], [6.078, 7.978, 12.299], [2.914, 5.916, 23.67], [2.901, 3.102, 23.613], [6.413, 9.717, 22.142], [1.039, 8.265, 19.524], [9.909, 0.657, 23.672], [4.662, 0.332, 21.852], [6.418, 8.354, 23.622], [8.253, 2.906, 19.435], [6.252, 5.564, 18.339], [6.412, 4.466, 22.154], [10.11, 1.764, 19.523], [4.536, 2.867, 19.515], [2.96, 4.175, 20.074], [10.111, 5.571, 18.353], [6.404, 0.657, 23.67], [6.201, 1.69, 19.646], [1.447, 6.691, 18.407], [8.157, 1.804, 23.254], [6.516, 4.233, 19.872], [9.908, 9.716, 22.145], [6.425, 9.508, 19.963], [9.916, 5.91, 23.676], [4.667, 3.053, 21.665], [1.066, 4.091, 17.951], [4.665, 5.579, 21.862], [9.763, 0.254, 18.265], [2.855, 1.791, 19.073], [4.745, 9.542, 17.986], [4.56, 6.69, 18.126], [9.9, 3.1, 23.63], [8.155, 3.05, 21.669], [2.911, 9.721, 22.138], [9.829, 9.544, 20.017], [1.159, 5.578, 21.861], [4.736, 8.232, 19.478], [6.382, 6.988, 19.865], [1.278, 3.023, 19.568], [9.914, 4.251, 20.043], [8.038, 0.622, 13.704], [10.181, 3.337, 15.162], [8.651, 4.537, 15.706], [7.39, 2.982, 14.788], [1.157, 8.303, 21.661], [8.165, 7.057, 23.253], [5.57, 3.106, 15.983], [8.167, 8.302, 21.664], [7.889, 6.992, 12.523], [4.755, 8.339, 14.567], [6.657, 4.768, 16.456], [10.708, 1.027, 13.995], [2.828, 5.419, 16.938], [1.162, 7.235, 13.742], [8.663, 4.068, 17.837], [8.487, 7.97, 15.921], [5.188, 1.483, 17.11], [3.075, 0.962, 13.451], [0.881, 9.49, 17.943], [6.488, 8.749, 15.73], [2.797, 0.269, 17.14], [4.184, 7.965, 10.351], [10.614, 1.11, 16.656], [4.843, 4.719, 13.356], [10.072, 5.95, 16.343], [4.091, 4.085, 15.157], [2.481, 4.994, 12.796]]}, "run_times": ["melt and quench of 2 cells with the learned potential PET-MAD, 64 runs (163 atoms): 2,840 to 6,545 s each on 4 vCPUs (AMD EPYC, Intel Xeon).", "r²SCAN relaxation, 112 runs (163 atoms): 130 to 1,193 s each on 16 vCPUs (AMD EPYC, Intel Xeon).", "HSE06 single point, 4 runs (163 atoms): 837 to 1,008 s each on 16 vCPUs (Intel Xeon)."]}